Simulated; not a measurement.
{"material": "amorphous SiO₂/largely crystalline HfO₂ with an oxide layer of 50% Ag and 50% V", "family": "dipole layers between amorphous silica and largely crystalline hafnia", "design": {"dopant": "Ag", "codopant": "V", "share": 50}, "added_cations_1e14_per_cm2": {"Ag": 3.63, "V": 3.63}, "method": "Learned potentials made this structure. NEP89 quenched the two films, and PET-MAD relaxed them, and then, with every mass set to 25 u, melted the middle of the stack at 5000 K, held it at 3200 K for 4.5 ps, cooled it to 1400 K in 9 ps and then to 100 K, and relaxed it. r²SCAN at 500 eV (PAW, Γ point, dipole correction) then relaxed it for up to 12 steps, towards 0.12 eV/Å. Atoms tagged 0 stayed where the potentials put them, and those tagged 2 moved as one body. The undoped stacks' and crystalline oxides' values were calculated beforehand in the DFT code, with the same PAW files. A threshold shift is the vacuum step of a blank, which is the same stack with a layer of HfO₂, less this stack's.", "check_against_measurements": "This method missed its check: for six elements, differences between mean shifts were 0.32 V off, where 0.25 was allowed and predicting no change gives 0.44. That supports a large change's direction, and not its size. The other quantities are unchecked. No measured shift was compared for Ag. No measured shift was compared for V.", "limits": "There is no silicon channel, gate metal or fixed charge, and the layer was put at the interface by hand. The potentials have no explicit long-range electrostatics. PET-MAD's energies favour large dipoles more than r²SCAN's do, so it probably exaggerates differences between layers. The slab's free faces can set its gap. The melt's height is fixed by an assumed volume for each oxide, which the added thickness mostly repeats.", "note": "This is one small glass. Its step scatters from glass to glass by 0.6 to 1.2 V, depending on the layer, so only the mean of many is a prediction. A state's shares are as the DFT code divides it among the atoms, and another division would give other shares.", "zero_of_the_shifts": "The blank only adds HfO₂ to HfO₂, which should shift nothing, yet its vacuum step lies 0.26 ± 0.05 V from that of the stack with no layer, for an unknown cause. So the zero of these shifts is unsure by about that much, and those from the blank were mostly more negative than the measured ones.", "threshold_shift_of_all_cells_V": {"mean": -0.588, "standard_error": 0.077, "cells": 123, "mean_from_the_stack_with_no_layer": -0.32}, "r2SCAN": {"vacuum_step_hafnia_less_silica_eV": -1.623, "slab_gap_eV": 0.945, "highest_filled_state_shares": {"O": 0.33, "Si": 0.02, "Hf": 0.01, "Ag": 0.63, "V": 0.01}, "lowest_empty_state_shares": {"O": 0.25, "Si": 0.0, "Hf": 0.04, "Ag": 0.03, "V": 0.68}, "threshold_shift_V": 0.617, "largest_force_left_eV_per_angstrom": 0.06, "dopants": {"Ag": {"effective_coordination_number": 2.43, "oxygen_bond_angstrom": 2.184, "share_of_its_oxygens_on_Si": 0.12, "share_of_its_oxygens_on_Hf": 0.62}, "V": {"effective_coordination_number": 3.87, "oxygen_bond_angstrom": 1.729, "share_of_its_oxygens_on_Si": 0.06, "share_of_its_oxygens_on_Hf": 0.81}}, "Si_O_Si_bridges": 47, "oxygens_on_one_Si": 2, "O_O_bonds": 0}, "structure_from_the_learned_potentials": {"cell_angstrom": [10.5, 10.5, 29.0], "elements": "O Si O Si O O O O O O Si O Si O O O O Si O Si O O O Si O O Si O O O O Si Si Si O O Si O Si O O O O O O O Si Si Si O Si O Si Si O Si O O O O Si O Si Si O O O O O O Si O O Hf O O Hf Hf Hf Hf O Hf O O Hf O Hf Hf Hf Hf O Hf O O O Hf O O Hf Hf O O O O O O O O O O O Hf Hf O O O O O Hf O Hf Hf O Hf Hf O O O Hf O O O O O O O Hf O O O O O O O O O Ag O O O Ag Ag O O O O V V V O V O Ag O", "tags": "01110011101001001010010001100110000011100011000111010000011110111111101121121222211212222111122112211222212212121121222121121112222112111112121111111111111111111111", "positions_angstrom": [[3.092, 1.121, 7.438], [9.73, 8.809, 11.34], [5.379, 5.669, 9.672], [6.815, 8.751, 11.003], [2.183, 6.984, 5.646], [3.866, 6.94, 7.687], [8.215, 8.408, 11.688], [10.022, 8.355, 9.77], [4.411, 0.35, 10.02], [9.058, 6.115, 8.356], [3.036, 10.16, 10.643], [5.565, 9.463, 7.279], [1.804, 0.98, 8.403], [0.178, 5.901, 10.317], [3.583, 2.873, 5.624], [0.832, 9.074, 6.285], [8.472, 2.585, 12.333], [8.568, 6.41, 6.845], [2.02, 10.163, 9.34], [7.041, 9.083, 7.841], [3.903, 4.361, 7.921], [0.048, 7.722, 12.254], [1.005, 6.893, 7.958], [4.42, 4.039, 6.406], [9.868, 6.897, 5.956], [6.829, 5.015, 12.123], [5.645, 1.014, 10.807], [9.535, 0.22, 5.277], [8.294, 2.97, 7.906], [2.467, 0.901, 11.595], [5.906, 7.487, 11.454], [8.001, 0.454, 5.81], [0.483, 0.132, 6.012], [3.167, 1.306, 5.832], [6.786, 10.088, 5.072], [8.024, 4.979, 6.223], [2.841, 5.142, 11.441], [8.179, 4.016, 10.227], [8.263, 4.183, 11.833], [7.524, 7.674, 7.087], [7.779, 2.079, 5.631], [0.487, 0.898, 7.458], [6.988, 8.823, 9.404], [9.454, 5.139, 12.414], [7.997, 10.326, 7.339], [5.934, 3.531, 6.613], [3.774, 6.914, 6.043], [7.973, 2.607, 9.434], [1.838, 2.266, 11.011], [3.163, 8.823, 11.429], [7.532, 3.424, 6.555], [4.303, 5.47, 12.065], [3.947, 5.738, 8.794], [5.308, 9.598, 5.682], [4.627, 8.132, 5.331], [0.841, 7.464, 6.434], [4.285, 0.281, 5.265], [6.433, 10.246, 11.487], [5.176, 1.955, 12.034], [9.863, 10.411, 11.758], [9.535, 1.528, 11.532], [4.343, 5.45, 5.578], [10.319, 6.864, 9.092], [5.662, 5.889, 11.269], [9.082, 1.557, 9.98], [1.649, 5.674, 12.408], [2.719, 3.55, 11.335], [2.816, 5.784, 9.942], [1.632, 2.237, 9.408], [1.712, 0.873, 5.2], [0.169, 6.126, 11.916], [6.533, 1.912, 9.765], [3.694, 3.097, 21.922], [9.318, 6.481, 16.383], [7.814, 7.912, 17.189], [8.895, 8.344, 23.876], [1.437, 8.35, 18.589], [10.192, 3.092, 23.504], [2.28, 8.345, 22.403], [4.944, 3.093, 23.506], [6.415, 10.093, 22.114], [6.395, 1.147, 18.591], [4.818, 4.578, 19.481], [8.944, 6.592, 21.918], [9.148, 10.093, 19.839], [8.894, 1.346, 23.876], [10.191, 6.592, 23.504], [10.193, 10.092, 23.505], [7.528, 1.343, 22.4], [6.163, 5.182, 14.846], [2.817, 8.367, 20.24], [3.324, 3.116, 19.777], [7.347, 2.966, 18.43], [8.944, 10.092, 21.919], [3.646, 8.346, 23.88], [6.577, 4.869, 18.501], [5.752, 6.968, 18.856], [3.645, 4.849, 23.88], [2.279, 4.846, 22.404], [3.819, 6.4, 19.766], [4.947, 6.649, 14.549], [0.836, 4.843, 23.926], [3.645, 1.346, 23.879], [8.895, 4.844, 23.877], [1.166, 6.595, 22.115], [5.793, 3.219, 14.386], [8.945, 3.093, 21.918], [6.088, 8.342, 23.924], [8.349, 5.726, 18.051], [6.417, 3.092, 22.115], [7.869, 10.247, 18.178], [4.943, 10.092, 23.505], [4.128, 10.134, 16.27], [7.911, 8.194, 20.046], [6.087, 1.342, 23.927], [2.746, 6.818, 18.162], [1.166, 3.093, 22.117], [1.166, 10.095, 22.116], [7.53, 4.843, 22.401], [10.141, 1.272, 19.822], [2.278, 1.344, 22.405], [9.209, 6.608, 19.73], [0.024, 8.587, 20.036], [7.528, 8.343, 22.401], [3.773, 10.329, 19.83], [2.51, 4.94, 20.344], [2.299, 9.459, 15.411], [3.694, 10.094, 21.921], [4.942, 6.592, 23.504], [6.415, 6.592, 22.114], [3.695, 6.596, 21.92], [7.842, 4.887, 20.305], [7.667, 1.273, 20.33], [0.837, 8.343, 23.928], [5.103, 1.097, 17.086], [2.435, 1.331, 20.306], [9.004, 2.906, 19.757], [5.802, 4.894, 16.724], [0.382, 9.657, 17.371], [0.837, 1.342, 23.928], [2.13, 3.383, 18.125], [6.087, 4.842, 23.926], [4.816, 1.687, 19.711], [10.451, 7.036, 18.139], [9.929, 2.76, 17.724], [5.463, 8.774, 16.83], [9.096, 0.931, 16.664], [5.63, 9.737, 19.273], [8.037, 5.743, 15.086], [3.197, 2.622, 13.972], [3.679, 6.722, 16.237], [3.884, 8.019, 13.257], [4.705, 0.459, 14.486], [0.267, 4.991, 16.518], [10.349, 7.924, 15.358], [0.402, 2.368, 11.782], [4.713, 2.039, 13.756], [0.586, 9.449, 15.663], [6.555, 8.434, 18.141], [10.377, 4.558, 19.466], [0.532, 4.011, 17.897], [2.978, 9.838, 18.044], [1.407, 1.503, 14.178], [10.311, 0.245, 14.879]]}, "structure_after_r2SCAN": {"cell_angstrom": [10.5, 10.5, 29.0], "elements": "O Si O Si O O O O O O Si O Si O O O O Si O Si O O O Si O O Si O O O O Si Si Si O O Si O Si O O O O O O O Si Si Si O Si O Si Si O Si O O O O Si O Si Si O O O O O O Si O O Hf O O Hf Hf Hf Hf O Hf O O Hf O Hf Hf Hf Hf O Hf O O O Hf O O Hf Hf O O O O O O O O O O O Hf Hf O O O O O Hf O Hf Hf O Hf Hf O O O Hf O O O O O O O Hf O O O O O O O O O Ag O O O Ag Ag O O O O V V V O V O Ag O", "tags": "01110011101001001010010001100110000011100011000111010000011110111111101121121222211212222111122112211222212212121121222121121112222112111112121111111111111111111111", "positions_angstrom": [[3.092, 1.121, 7.438], [9.74, 8.796, 11.346], [5.383, 5.675, 9.659], [6.825, 8.773, 11.005], [2.183, 6.984, 5.646], [3.866, 6.94, 7.687], [8.22, 8.412, 11.692], [10.027, 8.34, 9.778], [4.423, 0.366, 10.045], [9.058, 6.115, 8.356], [3.041, 10.177, 10.643], [5.565, 9.463, 7.279], [1.804, 0.98, 8.403], [0.177, 5.878, 10.309], [3.583, 2.873, 5.624], [0.832, 9.074, 6.285], [8.486, 2.567, 12.322], [8.568, 6.41, 6.845], [2.026, 10.171, 9.342], [7.041, 9.083, 7.841], [3.903, 4.361, 7.921], [0.041, 7.692, 12.257], [1.005, 6.893, 7.958], [4.42, 4.039, 6.406], [9.868, 6.897, 5.956], [6.876, 5.069, 12.084], [5.671, 1.029, 10.806], [9.535, 0.22, 5.277], [8.294, 2.97, 7.906], [2.487, 0.915, 11.599], [5.908, 7.506, 11.427], [8.001, 0.454, 5.81], [0.483, 0.132, 6.012], [3.167, 1.306, 5.832], [6.786, 10.088, 5.072], [8.024, 4.979, 6.223], [2.867, 5.141, 11.447], [8.182, 3.987, 10.219], [8.275, 4.165, 11.816], [7.524, 7.674, 7.087], [7.779, 2.079, 5.631], [0.487, 0.898, 7.458], [7.003, 8.856, 9.408], [9.478, 5.1, 12.41], [7.997, 10.326, 7.339], [5.934, 3.531, 6.613], [3.774, 6.914, 6.043], [8.003, 2.575, 9.426], [1.855, 2.27, 11.006], [3.134, 8.824, 11.408], [7.532, 3.424, 6.555], [4.332, 5.479, 12.064], [3.947, 5.738, 8.794], [5.308, 9.598, 5.682], [4.627, 8.132, 5.331], [0.841, 7.464, 6.434], [4.285, 0.281, 5.265], [6.434, 10.259, 11.512], [5.267, 2.062, 11.99], [9.877, 10.399, 11.767], [9.562, 1.514, 11.536], [4.343, 5.45, 5.578], [10.323, 6.856, 9.091], [5.677, 5.909, 11.25], [9.129, 1.547, 9.979], [1.662, 5.66, 12.404], [2.741, 3.549, 11.343], [2.825, 5.783, 9.949], [1.64, 2.241, 9.405], [1.712, 0.873, 5.2], [0.18, 6.103, 11.908], [6.574, 1.858, 9.727], [3.838, 3.572, 21.892], [9.448, 6.949, 16.348], [7.962, 8.379, 17.197], [9.039, 8.818, 23.846], [1.565, 8.825, 18.562], [10.336, 3.567, 23.475], [2.424, 8.82, 22.374], [5.088, 3.568, 23.476], [6.559, 10.568, 22.084], [6.521, 1.612, 18.546], [4.945, 5.047, 19.436], [9.088, 7.067, 21.889], [9.277, 10.57, 19.803], [9.038, 1.82, 23.846], [10.335, 7.067, 23.474], [10.337, 10.567, 23.475], [7.673, 1.818, 22.371], [6.355, 5.449, 14.813], [2.94, 8.833, 20.216], [3.456, 3.597, 19.746], [7.496, 3.42, 18.408], [9.088, 10.567, 21.889], [3.79, 8.821, 23.85], [6.706, 5.31, 18.458], [5.893, 7.408, 18.834], [3.789, 5.324, 23.851], [2.423, 5.321, 22.375], [3.962, 6.875, 19.736], [5.088, 6.857, 14.514], [0.98, 5.318, 23.897], [3.789, 1.821, 23.849], [9.039, 5.319, 23.847], [1.31, 7.07, 22.086], [6.086, 3.462, 14.31], [9.089, 3.568, 21.888], [6.232, 8.817, 23.895], [8.469, 6.195, 18.012], [6.561, 3.567, 22.086], [8.003, 10.722, 18.136], [5.087, 10.567, 23.476], [4.261, 10.531, 16.268], [8.029, 8.67, 20.008], [6.231, 1.818, 23.897], [2.901, 7.302, 18.124], [1.31, 3.568, 22.087], [1.31, 10.57, 22.086], [7.674, 5.318, 22.371], [10.272, 1.743, 19.795], [2.422, 1.819, 22.375], [9.321, 7.073, 19.69], [0.155, 9.074, 20.006], [7.673, 8.818, 22.372], [3.904, 10.808, 19.806], [2.648, 5.424, 20.313], [2.429, 9.888, 15.416], [3.838, 10.569, 21.891], [5.086, 7.067, 23.475], [6.559, 7.067, 22.084], [3.839, 7.071, 21.891], [7.976, 5.354, 20.272], [7.797, 1.735, 20.298], [0.981, 8.818, 23.899], [5.239, 1.516, 17.04], [2.574, 1.812, 20.278], [9.139, 3.368, 19.723], [5.951, 5.173, 16.683], [0.521, 10.148, 17.347], [0.981, 1.817, 23.899], [2.269, 3.874, 18.083], [6.231, 5.317, 23.897], [4.939, 2.166, 19.642], [10.588, 7.496, 18.117], [10.077, 3.234, 17.696], [5.578, 9.171, 16.836], [9.151, 1.46, 16.568], [5.762, 10.209, 19.264], [8.182, 6.14, 15.084], [3.454, 2.97, 13.986], [3.856, 7.094, 16.218], [3.93, 8.1, 13.211], [4.916, 0.761, 14.477], [0.406, 5.468, 16.484], [10.435, 8.442, 15.337], [0.423, 2.37, 11.782], [4.938, 2.314, 13.723], [0.713, 9.945, 15.64], [6.703, 8.894, 18.146], [10.508, 5.032, 19.437], [0.668, 4.5, 17.87], [3.099, 10.308, 18.039], [1.579, 2.035, 14.193], [10.47, 0.753, 14.846]]}, "run_times": ["melt and quench of 2 cells with the learned potential PET-MAD, 64 runs (164 atoms): 2,254 to 5,257 s each on 4 vCPUs (AMD EPYC, Intel Xeon).", "r²SCAN relaxation, 126 runs (164 atoms): 85 to 1,202 s each on 16 vCPUs (AMD EPYC, Intel Xeon).", "HSE06 single point, 4 runs (164 atoms): 884 to 1,703 s each on 16 vCPUs (Intel Xeon)."]}